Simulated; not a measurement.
{"reaction": "ScCp2I → ScCp2 + I", "what": "Loss of I from bis(cyclopentadienyl)iodoscandium as a radical, in the gas", "ligands": {"Cp": "cyclopentadienyl"}, "about": "Each species is calculated as one uncharged molecule in vacuum, in its lowest form found, whatever its form in a real solid, liquid or vapour. Molecules are chosen to fill series, and some have never been made.", "series": ["Loss of I from MCp2I as a radical, in the gas", "Loss of X from ScCp2X as a radical, in the gas", "Loss of I from ScIZ2 as a radical, in the gas"], "method": {"program": "The DFT code, in Gaussian basis sets, with all electrons and scalar relativity (X2C).", "structures": "Shapes, conformers and spins were searched with the learned potential OrbMol-v2. The lowest few of each spin were then relaxed in PBE0-D3(BJ), which also gave the harmonic vibrations. That used x2c-TZVPPall on C and H, and the energies' basis on other atoms.", "energies": "Single points on those structures, each with a search for lower electronic states, in x2c-TZVPPall (quadruple zeta from K on) with added diffuse functions, and with no counterpoise correction. Open shells are unrestricted, and so is a singlet where that lowers it. Each species has the spin that is lowest in ωB97M-V, which is the main method. ωB97M(2) is a double hybrid. Its second-order term can fail badly for a partly filled d shell, above all in the first row.", "CCSD(T)": "On restricted Hartree–Fock orbitals, in x2c-TZVPPall, plus MP2's change on going to x2c-QZVPPall with added diffuse functions. Hf to Hg instead have cc-pwCVTZ-PP and cc-pwCVQZ-PP, with core potentials. The valence is correlated, with any shells just under it, and the rest is frozen. It isn't extrapolated to a complete basis.", "thermal_terms": "An ideal gas at 1 bar, of rigid rotors with PBE0-D3(BJ)'s unscaled harmonic vibrations. The entropy of modes under about 100 cm⁻¹ is damped by Grimme's formula. Only one conformer counts, so entropies and free energies of floppy molecules are rough. All the methods share these terms, and the spin–orbit shift.", "charges_and_bond_orders": "Intrinsic charges and spin populations come from the DFT code's own form of intrinsic atomic orbitals, and bond orders are Wiberg–Mayer indices in similar orbitals.", "spin_orbit_coupling": "Its shift is that of self-consistent two-component PBE0, in a triple-zeta basis with spin–orbit core potentials on heavy atoms. A light degenerate radical has its first-order lowering instead, and a free F, Cl or Br atom has its hydride's shift plus that lowering (an atom's from the DFT code's built-in PBE atom)."}, "check_against_measurements": "This reaction counts as unchecked, as the check had too few cases like it. On 30 measured transition metals' bond enthalpies (nearly all to F, Cl or methyl, and none of them to Zr or Hf), ωB97M-V is off by a mean of 18 kJ/mol (4.8%), and passes the marks that were set beforehand.", "check_of_the_search": "Of 139 random reactions that were searched again, with 2.5 times the effort and other random starts, 0 of 263 species and 2 of 32 saddles came out over 4 kJ/mol lower. The largest fall in a barrier was 41 kJ/mol (13%). The reaction enthalpies moved by a mean of 0.1 kJ/mol (0.04%). That leaves out 1 whose repeat hadn't ended.", "doubts": ["Some of these results are doubtful; see the notes after them."], "products_less_reactants": {"enthalpy_at_298_K_kJ_per_mol": {"ωB97M-V": 336.1, "PBE0-D3(BJ)": 347.0, "r²SCAN-D4": 349.9, "ωB97M(2)": 364.0, "CCSD(T)": 364.7}, "agreement": "The 5 values agree on its sign. They span 29 kJ/mol, or 9% of ωB97M-V's.", "its_parts_kJ_per_mol": {"ωB97M-V electronic energy": 375.2, "spin–orbit shift": -31.9, "PBE0-D3(BJ) zero-point energy": -10.8, "heating to 298 K": 3.7}, "PBE0-D3(BJ)_entropy_at_298_K_J_per_mol_K": 138, "ωB97M-V_Gibbs_energy_at_1_bar_kJ_per_mol": {"298 K": 295, "500 K": 268, "700 K": 240}, "D3(BJ)_dispersion's_part_of_PBE0's_value_kJ_per_mol": 19.4}, "the_broken_bond_in_PBE0-D3(BJ)": {"ligand": "I", "distances_Å": {"Sc–I": 2.769}, "bond_order": 0.78, "relaxed_force_constant_N_per_m": 102, "ligand's_intrinsic_charge_e": -0.49, "ligand's_Bader_charge_e": -0.7, "electronic_energy_to_part_the_unrelaxed_fragments_kJ_per_mol": 405, "their_relaxation_afterwards_kJ_per_mol": {"the rest": -19, "the ligand": 0}}, "ceilings_on_the_rate": {"method": "A rough ceiling, as no path was searched: the equilibrium constant, times the rate at which the two products would rejoin if every collision of hard spheres 5 Å across did so, and at most kT/h. A barrier to rejoining, a change of spin or the need to line up makes the real rate lower, perhaps by powers of ten. It's the forward rate alone, in the high-pressure limit, so a small molecule at a reactor's pressure can be far slower, and a surface far faster. The rates aren't checked against measurements, and an error of 10 kJ/mol changes one 8-fold at 300 °C. The methods share their entropies, whose error can be tenfold too, and isn't in the spread.", "200 °C": {"log10_of_the_rate_per_s": {"ωB97M-V": -20.3, "PBE0-D3(BJ)": -21.5, "r²SCAN-D4": -21.8, "ωB97M(2)": -23.4, "CCSD(T)": -23.5}, "spread_across_methods_in_powers_of_ten": 3.2, "in_ωB97M-V": {"set_by": "the products' parting", "ΔH_kJ_per_mol": 337, "log10_of_the_prefactor_of_exp(−ΔH/RT)_per_s": 16.9}}, "300 °C": {"log10_of_the_rate_per_s": {"ωB97M-V": -13.9, "PBE0-D3(BJ)": -14.9, "r²SCAN-D4": -15.1, "ωB97M(2)": -16.4, "CCSD(T)": -16.5}, "spread_across_methods_in_powers_of_ten": 2.6, "in_ωB97M-V": {"set_by": "the products' parting", "ΔH_kJ_per_mol": 337, "log10_of_the_prefactor_of_exp(−ΔH/RT)_per_s": 16.8}}, "400 °C": {"log10_of_the_rate_per_s": {"ωB97M-V": -9.4, "PBE0-D3(BJ)": -10.2, "r²SCAN-D4": -10.4, "ωB97M(2)": -11.5, "CCSD(T)": -11.6}, "spread_across_methods_in_powers_of_ten": 2.2, "in_ωB97M-V": {"set_by": "the products' parting", "ΔH_kJ_per_mol": 337, "log10_of_the_prefactor_of_exp(−ΔH/RT)_per_s": 16.8}}}, "species": [{"species": "ScCp2I", "name": "bis(cyclopentadienyl)iodoscandium", "formula": "C10H10ISc", "spin": "singlet", "starts_relaxed": {"by the learned potential": 32, "by DFT, until clearly higher": 2}, "in_PBE0-D3(BJ)": {"bonds_to_the_centre": [{"ligand": "Cp", "count": 1, "binds": "by 5 of its 5 possible donor atoms", "distances_Å": {"Sc–C": [2.44, 2.445, 2.451, 2.454, 2.466]}, "sum_of_those_bonds'_orders": 1.12, "ligand's_intrinsic_charge_e": -0.36}, {"ligand": "Cp", "count": 1, "binds": "by 5 of its 5 possible donor atoms", "distances_Å": {"Sc–C": [2.444, 2.449, 2.45, 2.454, 2.455]}, "sum_of_those_bonds'_orders": 1.12, "ligand's_intrinsic_charge_e": -0.36}, {"ligand": "I", "count": 1, "distances_Å": {"Sc–I": 2.769}, "bond_order": 0.78, "relaxed_force_constant_N_per_m": 102, "ligand's_intrinsic_charge_e": -0.49}], "angles_degrees": {"Cp–Sc–Cp": [135], "Cp–Sc–I": [112, 113]}, "centre's_charge_e": {"intrinsic": 1.22, "Bader": 1.8}, "dipole_moment_D": 4.36, "highest_filled_level_eV": -6.21, "orbital_gap_eV": 4.3, "zero_point_energy_kJ_per_mol": 445.8, "entropy_at_298_K_J_per_mol_K": 465, "strongest_harmonic_infrared_bands_[cm⁻¹,km/mol]": [[195, 15], [365, 20], [419, 45], [817, 380], [1043, 55]], "atoms_Å": "Sc 0.000 0.000 0.000; C 2.149 0.408 1.139; C 1.385 -0.426 1.980; C 0.257 0.302 2.412; C 0.318 1.584 1.828; C 1.487 1.647 1.040; H 3.058 0.134 0.630; H 1.624 -1.446 2.246; H -0.517 -0.060 3.072; H -0.401 2.378 1.963; H 1.816 2.492 0.453; C -1.862 -0.034 -1.599; C -2.194 0.907 -0.601; C -2.367 0.213 0.613; C -2.122 -1.154 0.372; C -1.816 -1.306 -0.999; H -1.644 0.181 -2.633; H -2.308 1.972 -0.744; H -2.630 0.652 1.563; H -2.170 -1.946 1.105; H -1.561 -2.228 -1.499; I 1.611 -0.721 -2.134"}}, {"species": "ScCp2", "name": "bis(cyclopentadienyl)scandium", "formula": "C10H10Sc", "spin": "doublet", "⟨S²⟩_in_ωB97M-V": 0.751, "starts_relaxed": {"by the learned potential": 32, "by DFT, until clearly higher": 2}, "in_PBE0-D3(BJ)": {"bonds_to_the_centre": [{"ligand": "Cp", "count": 2, "binds": "by 5 of its 5 possible donor atoms", "distances_Å": {"Sc–C": [2.399, 2.401, 2.453, 2.457, 2.49]}, "sum_of_those_bonds'_orders": 1.05, "ligand's_intrinsic_charge_e": -0.58}], "angles_degrees": {"Cp–Sc–Cp": [179]}, "centre's_charge_e": {"intrinsic": 1.16, "Bader": 1.52}, "centre's_intrinsic_spin_population": 0.86, "dipole_moment_D": 0.36, "highest_filled_level_eV": -3.63, "orbital_gap_eV": 2.68, "zero_point_energy_kJ_per_mol": 435.0, "entropy_at_298_K_J_per_mol_K": 422, "strongest_harmonic_infrared_bands_[cm⁻¹,km/mol]": [[394, 21], [748, 80], [790, 176], [1004, 65], [1029, 53]], "atoms_Å": "Sc 0.000 0.000 0.000; C -1.691 0.811 1.496; C -2.271 -0.244 0.739; C -1.635 -1.451 1.122; C -0.672 -1.145 2.106; C -0.701 0.245 2.338; H -1.988 1.849 1.474; H -3.087 -0.151 0.038; H -1.858 -2.436 0.740; H -0.018 -1.855 2.593; H -0.088 0.781 3.047; C 0.988 1.532 -1.558; C 2.082 0.999 -0.831; C 2.183 -0.373 -1.136; C 1.160 -0.701 -2.049; C 0.415 0.475 -2.316; H 0.682 2.568 -1.576; H 2.735 1.550 -0.170; H 2.915 -1.058 -0.733; H 0.986 -1.676 -2.480; H -0.405 0.562 -3.012"}}, {"species": "I", "name": "iodine atom", "formula": "I", "smiles": "[I]", "spin": "doublet", "⟨S²⟩_in_ωB97M-V": 0.753}], "notes_on_the_results": {"doubts": ["ωB97M-V's reaction energy is 29 kJ/mol below CCSD(T)'s 404 (both electronic), so the main value is unsure."]}, "run_times": ["search over shapes, conformers and spins, with the learned potential OrbMol-v2, 2 runs (21 to 22 atoms): 83 to 153 s each on 4 vCPUs (AMD EPYC).", "PBE0-D3(BJ) relaxations and vibrations, in the DFT code (22 atoms): 312 s on 16 vCPUs (AMD EPYC).", "single points in four functionals, with PBE0's charges and bond orders, in the DFT code (22 atoms): 172 s on 16 vCPUs (AMD EPYC).", "PBE0-D3(BJ) relaxations and vibrations, in the DFT code (21 atoms): 555 s on 8 vCPUs (AMD EPYC).", "single points in four functionals, with PBE0's charges and bond orders, in the DFT code (21 atoms): 391 s on 8 vCPUs (AMD EPYC).", "PBE0-D3(BJ) relaxations and vibrations, in the DFT code (1 atoms): 6 s on 4 vCPUs (AMD EPYC).", "single points in four functionals, with PBE0's charges and bond orders, in the DFT code (1 atoms): 7 s on 4 vCPUs (AMD EPYC).", "PBE0 single points without and with spin–orbit coupling, in the DFT code, 2 runs (21 to 22 atoms): 39 to 284 s each on 8 vCPUs (AMD EPYC).", "CCSD(T) in a triple-zeta basis, and MP2 in a quadruple-zeta one, in the DFT code, 2 runs (21 to 22 atoms): 37 to 139 s each on one H200.", "PBE0 single points without and with spin–orbit coupling, in the DFT code (1 atoms): 4 s on 4 vCPUs (AMD EPYC).", "CCSD(T) in a triple-zeta basis, and MP2 in a quadruple-zeta one, in the DFT code (1 atoms): 5 s on 4 vCPUs (AMD EPYC).", "PBE0-D3(BJ) single points of the two unrelaxed fragments, in the DFT code (21 atoms): 29 s on 8 vCPUs (AMD EPYC)."]}